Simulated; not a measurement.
{"material": "amorphous SiO₂/largely crystalline HfO₂ with an oxide layer of 50% Ga and 50% Y", "family": "dipole layers between amorphous silica and largely crystalline hafnia", "design": {"dopant": "Ga", "codopant": "Y", "share": 50}, "added_cations_1e14_per_cm2": {"Ga": 3.63, "Y": 3.63}, "method": "Learned potentials made this structure. NEP89 quenched the two films, and PET-MAD relaxed them, and then, with every mass set to 25 u, melted the middle of the stack at 5000 K, held it at 3200 K for 4.5 ps, cooled it to 1400 K in 9 ps and then to 100 K, and relaxed it. r²SCAN at 500 eV (PAW, Γ point, dipole correction) then relaxed it for up to 12 steps, towards 0.12 eV/Å. Atoms tagged 0 stayed where the potentials put them, and those tagged 2 moved as one body. The undoped stacks' and crystalline oxides' values were calculated beforehand in the DFT code, with the same PAW files. A threshold shift is the vacuum step of a blank, which is the same stack with a layer of HfO₂, less this stack's.", "check_against_measurements": "This method missed its check: for six elements, differences between mean shifts were 0.32 V off, where 0.25 was allowed and predicting no change gives 0.44. That supports a large change's direction, and not its size. The other quantities are unchecked. No measured shift was compared for Ga. Measured with Y alone, in other stacks: −0.14 V for 0.1 nm of its oxide, and −0.22 V for 0.7 nm (Zheng et al., IEEE Transactions on Electron Devices, 2022).", "limits": "There is no silicon channel, gate metal or fixed charge, and the layer was put at the interface by hand. The potentials have no explicit long-range electrostatics. PET-MAD's energies favour large dipoles more than r²SCAN's do, so it probably exaggerates differences between layers. The slab's free faces can set its gap. The melt's height is fixed by an assumed volume for each oxide, which the added thickness mostly repeats.", "note": "This is one small glass. Its step scatters from glass to glass by 0.6 to 1.2 V, depending on the layer, so only the mean of many is a prediction. A state's shares are as the DFT code divides it among the atoms, and another division would give other shares.", "zero_of_the_shifts": "The blank only adds HfO₂ to HfO₂, which should shift nothing, yet its vacuum step lies 0.26 ± 0.05 V from that of the stack with no layer, for an unknown cause. So the zero of these shifts is unsure by about that much, and those from the blank were mostly more negative than the measured ones. This layer's mean shift is negative from the blank and positive from the stack with no layer, so the calculation doesn't show which way it moves a threshold.", "threshold_shift_of_all_cells_V": {"mean": -0.249, "standard_error": 0.071, "cells": 126, "mean_from_the_stack_with_no_layer": 0.009}, "r2SCAN": {"vacuum_step_hafnia_less_silica_eV": -1.13, "slab_gap_eV": 4.244, "highest_filled_state_shares": {"O": 0.93, "Si": 0.02, "Hf": 0.0, "Ga": 0.04, "Y": 0.01}, "lowest_empty_state_shares": {"O": 0.58, "Si": 0.02, "Hf": 0.24, "Ga": 0.12, "Y": 0.05}, "threshold_shift_V": -0.547, "largest_force_left_eV_per_angstrom": 0.091, "dopants": {"Ga": {"effective_coordination_number": 4.14, "oxygen_bond_angstrom": 1.864, "share_of_its_oxygens_on_Si": 0.53, "share_of_its_oxygens_on_Hf": 0.4}, "Y": {"effective_coordination_number": 5.39, "oxygen_bond_angstrom": 2.292, "share_of_its_oxygens_on_Si": 0.5, "share_of_its_oxygens_on_Hf": 0.55}}, "Si_O_Si_bridges": 40, "oxygens_on_one_Si": 16, "O_O_bonds": 0}, "structure_from_the_learned_potentials": {"cell_angstrom": [10.5, 10.5, 29.0], "elements": "O O O O Si O O Si Si Si O O Si O O O O Si Si O O O O O Si Si O Si O O O O O Si Si Si O Si Si Si Si O O O O O O Si O O O O O O O O O O Si Si Si O O Si O O Si O O O Si O O O Hf O O Hf O O O Hf O O Hf O Hf Hf O O O O Hf Hf Hf O O O Hf Hf O O O O O O O Hf Hf Hf Hf O O Hf Hf O O O O Hf O O Hf Hf O Hf O Hf O O O Hf O O O O O O Hf O O O O O O O O O Ga Y Y Y O O O Ga O Ga Ga O O O O Y", "tags": "01001011111001110110111010011010100000000111001001101010000100000110111021211212122221222112111221122222221111111222111112112112121212122222121111111111111111111111", "positions_angstrom": [[6.782, 2.084, 7.549], [7.225, 4.353, 12.127], [2.41, 1.189, 8.346], [6.141, 0.869, 5.309], [0.939, 6.257, 11.458], [6.708, 7.78, 6.578], [8.463, 5.448, 10.035], [0.046, 0.935, 11.563], [3.938, 3.708, 11.918], [7.825, 5.71, 11.485], [7.106, 6.156, 14.527], [4.824, 8.987, 5.43], [7.979, 6.825, 6.996], [2.064, 4.609, 16.459], [4.834, 6.287, 9.684], [4.294, 5.102, 12.764], [10.348, 5.186, 8.231], [2.483, 0.369, 9.758], [9.524, 6.332, 9.179], [9.706, 1.882, 7.952], [1.405, 1.045, 10.725], [6.681, 6.84, 11.392], [0.014, 6.995, 10.303], [5.014, 4.557, 7.746], [5.33, 10.332, 10.786], [10.426, 5.354, 6.616], [1.465, 5.712, 6.164], [0.873, 3.634, 12.648], [2.155, 9.334, 9.365], [2.702, 5.34, 8.442], [2.431, 3.249, 12.318], [10.083, 3.88, 6.059], [10.373, 2.341, 12.416], [9.359, 0.531, 8.786], [7.016, 2.098, 5.936], [4.957, 0.007, 6.038], [5.346, 5.989, 5.488], [6.513, 0.741, 8.406], [1.21, 9.049, 8.07], [5.143, 7.518, 6.097], [9.977, 2.309, 6.405], [1.206, 6.925, 12.974], [10.421, 10.234, 12.579], [0.324, 4.747, 11.621], [9.336, 6.486, 6.12], [7.905, 10.429, 8.425], [3.829, 0.366, 10.622], [2.366, 6.455, 7.315], [0.948, 1.643, 6.07], [4.403, 7.875, 12.032], [6.174, 1.009, 9.971], [7.331, 5.355, 7.185], [9.631, 7.365, 14.889], [8.602, 1.874, 5.596], [4.106, 3.806, 10.277], [1.222, 7.476, 7.86], [6.362, 3.542, 5.536], [3.753, 7.246, 6.961], [2.174, 0.802, 6.75], [5.302, 7.41, 10.761], [5.979, 4.816, 6.466], [10.334, 9.829, 8.345], [5.356, 10.391, 7.635], [4.13, 4.898, 9.063], [1.809, 9.721, 6.722], [5.62, 8.894, 10.102], [2.747, 4.609, 17.967], [3.577, 0.885, 5.93], [9.352, 0.901, 10.401], [5.129, 2.838, 12.637], [8.344, 7.029, 13.958], [8.545, 7.534, 8.316], [7.571, 5.567, 21.864], [5.885, 1.439, 16.679], [2.319, 6.686, 22.161], [9.706, 4.181, 16.581], [2.028, 9.061, 18.575], [9.321, 1.434, 22.162], [7.298, 9.636, 18.12], [7.569, 8.093, 21.672], [1.184, 1.634, 15.65], [4.069, 4.102, 23.261], [4.061, 2.846, 21.678], [5.82, 8.059, 23.624], [2.319, 1.437, 22.162], [3.372, 6.825, 14.633], [5.821, 6.685, 22.156], [4.069, 9.352, 23.259], [2.322, 5.252, 23.691], [4.644, 8.119, 17.245], [9.222, 1.517, 20.058], [0.566, 8.092, 21.675], [7.705, 8.032, 19.454], [1.642, 0.117, 16.863], [4.025, 1.654, 19.142], [5.823, 5.251, 23.684], [0.568, 2.843, 21.68], [10.068, 9.978, 16.606], [5.465, 10.102, 17.306], [5.82, 1.435, 22.161], [9.32, 2.807, 23.632], [2.317, 8.059, 23.63], [5.82, 10.499, 23.687], [2.321, 0.001, 23.688], [4.069, 0.32, 21.868], [7.569, 2.843, 21.676], [1.476, 4.308, 18.94], [7.015, 2.952, 16.391], [7.67, 2.847, 19.559], [0.528, 2.718, 19.619], [3.841, 8.052, 19.299], [7.072, 4.219, 18.138], [8.168, 1.924, 17.783], [0.569, 9.348, 23.259], [7.57, 9.347, 23.257], [9.32, 10.498, 23.689], [3.831, 3.41, 18.249], [2.286, 7.0, 20.116], [5.788, 7.183, 19.733], [9.197, 0.241, 18.206], [9.5, 9.208, 19.464], [7.57, 0.318, 21.87], [9.312, 5.455, 18.086], [5.984, 4.626, 13.908], [9.319, 8.056, 23.627], [0.622, 7.881, 19.394], [2.297, 1.665, 20.074], [7.571, 4.101, 23.257], [9.278, 6.74, 19.97], [9.319, 5.25, 23.686], [2.054, 8.998, 15.668], [0.57, 4.1, 23.264], [0.507, 1.263, 18.231], [5.819, 2.81, 23.629], [4.699, 9.93, 19.208], [0.57, 0.316, 21.869], [0.572, 5.565, 21.87], [2.318, 2.81, 23.634], [9.322, 6.684, 22.157], [4.061, 8.095, 21.674], [9.375, 4.036, 19.54], [4.069, 5.569, 21.869], [7.273, 3.136, 14.415], [5.225, 9.506, 15.201], [7.775, 6.799, 17.839], [3.601, 5.989, 18.163], [5.917, 0.042, 12.282], [3.523, 0.669, 17.4], [3.77, 8.349, 15.52], [5.714, 5.918, 17.514], [9.578, 9.739, 14.442], [1.148, 6.482, 15.242], [8.865, 6.361, 12.57], [5.593, 4.405, 15.895], [5.905, 1.846, 19.929], [6.462, 9.804, 13.881], [0.753, 4.244, 14.16], [0.735, 3.37, 15.818], [3.194, 6.712, 12.714], [2.485, 6.112, 11.06], [7.77, 8.531, 13.707], [7.798, 0.568, 14.132], [0.312, 6.741, 17.733], [7.207, 2.03, 12.509]]}, "structure_after_r2SCAN": {"cell_angstrom": [10.5, 10.5, 29.0], "elements": "O O O O Si O O Si Si Si O O Si O O O O Si Si O O O O O Si Si O Si O O O O O Si Si Si O Si Si Si Si O O O O O O Si O O O O O O O O O O Si Si Si O O Si O O Si O O O Si O O O Hf O O Hf O O O Hf O O Hf O Hf Hf O O O O Hf Hf Hf O O O Hf Hf O O O O O O O Hf Hf Hf Hf O O Hf Hf O O O O Hf O O Hf Hf O Hf O Hf O O O Hf O O O O O O Hf O O O O O O O O O Ga Y Y Y O O O Ga O Ga Ga O O O O Y", "tags": "01001011111001110110111010011010100000000111001001101010000100000110111021211212122221222112111221122222221111111222111112112112121212122222121111111111111111111111", "positions_angstrom": [[6.782, 2.084, 7.549], [7.063, 4.219, 11.905], [2.41, 1.189, 8.346], [6.141, 0.869, 5.309], [0.85, 6.229, 11.385], [6.708, 7.78, 6.578], [8.405, 5.39, 9.942], [-0.027, 0.881, 11.515], [3.833, 3.566, 11.794], [7.722, 5.59, 11.377], [6.895, 5.994, 14.466], [4.824, 8.987, 5.43], [7.979, 6.825, 6.996], [1.88, 4.351, 16.252], [4.803, 6.256, 9.695], [4.167, 4.978, 12.596], [10.348, 5.186, 8.231], [2.44, 0.363, 9.745], [9.481, 6.315, 9.157], [9.706, 1.882, 7.952], [1.305, 1.021, 10.646], [6.658, 6.803, 11.321], [-0.093, 7.013, 10.292], [5.014, 4.557, 7.746], [5.246, 10.296, 10.738], [10.426, 5.354, 6.616], [1.465, 5.712, 6.164], [0.771, 3.575, 12.495], [2.159, 9.322, 9.359], [2.702, 5.34, 8.442], [2.318, 3.141, 12.181], [10.083, 3.88, 6.059], [10.266, 2.287, 12.333], [9.359, 0.531, 8.786], [7.016, 2.098, 5.936], [4.957, 0.007, 6.038], [5.346, 5.989, 5.488], [6.513, 0.741, 8.406], [1.21, 9.049, 8.07], [5.143, 7.518, 6.097], [9.977, 2.309, 6.405], [1.063, 6.853, 12.902], [10.386, 10.135, 12.466], [0.276, 4.692, 11.45], [9.336, 6.486, 6.12], [7.905, 10.429, 8.425], [3.764, 0.386, 10.636], [2.366, 6.455, 7.315], [0.948, 1.643, 6.07], [4.377, 7.785, 12.063], [6.126, 0.979, 9.963], [7.331, 5.355, 7.185], [9.442, 7.164, 14.819], [8.602, 1.874, 5.596], [4.035, 3.719, 10.174], [1.222, 7.476, 7.86], [6.362, 3.542, 5.536], [3.753, 7.246, 6.961], [2.174, 0.802, 6.75], [5.256, 7.381, 10.764], [5.979, 4.816, 6.466], [10.334, 9.829, 8.345], [5.356, 10.391, 7.635], [4.13, 4.898, 9.063], [1.809, 9.721, 6.722], [5.501, 8.854, 10.06], [2.557, 4.347, 17.75], [3.577, 0.885, 5.93], [9.254, 0.886, 10.39], [5.015, 2.694, 12.502], [8.159, 6.837, 13.897], [8.545, 7.534, 8.316], [7.281, 5.297, 21.541], [5.63, 1.181, 16.324], [2.03, 6.416, 21.837], [9.52, 3.948, 16.347], [1.749, 8.85, 18.296], [9.032, 1.165, 21.838], [7.041, 9.42, 17.861], [7.279, 7.823, 21.348], [0.962, 1.414, 15.356], [3.78, 3.832, 22.937], [3.771, 2.576, 21.354], [5.53, 7.789, 23.3], [2.029, 1.167, 21.839], [3.228, 6.593, 14.519], [5.532, 6.415, 21.832], [3.779, 9.082, 22.935], [2.032, 4.982, 23.367], [4.4, 7.912, 16.994], [8.946, 1.274, 19.748], [0.277, 7.823, 21.351], [7.431, 7.799, 19.148], [1.418, -0.079, 16.606], [3.755, 1.386, 18.935], [5.533, 4.981, 23.361], [0.278, 2.573, 21.356], [9.869, 9.722, 16.391], [5.213, 9.893, 17.066], [5.531, 1.165, 21.837], [9.031, 2.538, 23.309], [2.027, 7.789, 23.307], [5.53, 10.229, 23.364], [2.031, -0.269, 23.365], [3.779, 0.05, 21.545], [7.279, 2.573, 21.353], [1.286, 4.073, 18.729], [6.764, 2.689, 16.117], [7.4, 2.615, 19.249], [0.262, 2.503, 19.313], [3.588, 7.797, 19.022], [6.822, 3.993, 17.832], [7.889, 1.666, 17.497], [0.28, 9.078, 22.936], [7.281, 9.077, 22.934], [9.031, 10.228, 23.365], [3.623, 3.14, 18.028], [2.005, 6.755, 19.796], [5.531, 6.926, 19.445], [8.942, 0.004, 17.945], [9.223, 8.974, 19.2], [7.281, 0.048, 21.547], [9.043, 5.234, 17.802], [5.836, 4.455, 13.71], [9.029, 7.786, 23.303], [0.357, 7.664, 19.099], [1.987, 1.389, 19.772], [7.282, 3.831, 22.934], [9.002, 6.494, 19.656], [9.029, 4.98, 23.363], [1.839, 8.81, 15.405], [0.281, 3.83, 22.94], [0.232, 1.071, 17.919], [5.529, 2.54, 23.305], [4.429, 9.682, 18.961], [0.281, 0.046, 21.546], [0.282, 5.295, 21.547], [2.029, 2.54, 23.31], [9.032, 6.414, 21.834], [3.772, 7.825, 21.351], [9.109, 3.796, 19.237], [3.779, 5.299, 21.546], [7.173, 2.998, 14.194], [5.042, 9.306, 14.994], [7.513, 6.587, 17.533], [3.407, 5.734, 17.912], [5.85, -0.043, 12.216], [3.285, 0.452, 17.16], [3.565, 8.19, 15.275], [5.485, 5.713, 17.15], [9.477, 9.514, 14.253], [0.968, 6.284, 15.131], [8.725, 6.123, 12.549], [5.323, 4.122, 15.616], [5.661, 1.572, 19.628], [6.361, 9.656, 13.782], [0.621, 4.167, 13.998], [0.545, 3.156, 15.586], [3.096, 6.607, 12.622], [2.39, 6.155, 10.956], [7.623, 8.343, 13.58], [7.726, 0.402, 14.011], [0.08, 6.493, 17.459], [7.156, 1.884, 12.336]]}, "run_times": ["melt and quench of 2 cells with the learned potential PET-MAD, 64 runs (164 atoms): 1,965 to 5,488 s each on 4 vCPUs (AMD EPYC, Intel Xeon).", "r²SCAN relaxation, 127 runs (164 atoms): 103 to 983 s each on 16 vCPUs (AMD EPYC, Intel Xeon).", "HSE06 single point, 4 runs (164 atoms): 441 to 606 s each on 16 vCPUs (AMD EPYC)."]}